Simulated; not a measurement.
{"formula": "SrCu2OSe", "space_group": "Cmcm", "property": "orbital make-up of the electronic states", "method": {"name": "r²SCAN, with Löwdin's projections of the states", "program": "our DFT code", "known_error": "In our tests on 61 crystals, our DFT code and VASP agreed within 0.05 eV on a centre and 1 point on a share nine times in ten, but another choice of orbitals often changes a share by 10 to 60% of itself, and typically moves a centre by 0.1 eV, or by 0.3 for an early metal's d and 0.7 for a metal's p."}, "notes": ["Our DFT code projects the states on free atoms' orbitals, made orthogonal by Löwdin's method, and our own script averages over energy, so counts and shares are approximate.", "A shell's centre is the mean energy of the middle 80% of its filled states, over all its element's atoms, and its marks are the means around their 10% and 90% points. Its count includes its share of the bonds, so a formally empty shell has one too.", "What a shell has below the lowest energy that is counted, as in the 2s bands of N, O and F, is left out, so its count can be short.", "Energies are from the Fermi level, and states are counted down to −12 eV. A shell may have gaps between its marks, so its centre is a mean and needn't be a level. Weight in a distant band can pull a mark far out, and the centre too.", "Densities of states are of both spins, and are converged to about 5%, except beside narrow peaks and in dips. Those at the Fermi level are averaged over about 0.1 eV, so beside a steep edge they take in its tail.", "The rest of the states lies in shells that aren't named, such as most elements' outer s, or in no orbital, as between the atoms. Most metals' empty p shells aren't projected on, so their neighbours' counts and shares take in part of that weight.", "The empty d shell of Sr is projected on for the shares, and not for the counts.", "The d shell of Sr is wide enough to take in part of the neighbours' states, so its weight at the Fermi level can be too high.", "These states are calculated without spin–orbit coupling, which would split Se 4p.", "The remaining notes are on the crystal's structure and ground state.", "r²SCAN binds monovalent Cu in oxides too weakly against divalent Cu and the metal, by about 0.1 eV for each Cu atom in our test against measurement. So it makes Cu₂O unstable against CuO and Cu, though the real one is stable.", "r²SCAN puts Cu's and Ag's filled d levels too high, so such a compound's gap is typically 0.6 to 1.1 eV too narrow, and can close."], "structure": {"cell": {"a": 3.767, "b": 11.75, "c": 7.24}, "sites": [["Sr", "4c", 0, 0.4666, 0.25], ["Cu", "8f", 0, 0.168, 0.058], ["O", "4a", 0, 0, 0], ["Se", "4c", 0, 0.7375, 0.25]], "relaxed_in": "r²SCAN", "starting_structure": "a calculated one from the Alexandria database"}, "values": {"filled_shells": {"Cu 3d": {"electrons_per_atom": 9.8, "centre_eV": -2.66, "lower_mark_eV": -4.5, "upper_mark_eV": -1.5}, "O 2p": {"electrons_per_atom": 5.3, "centre_eV": -4.2, "lower_mark_eV": -5.8, "upper_mark_eV": -1.7}, "Se 4p": {"electrons_per_atom": 5.0, "centre_eV": -4.87, "lower_mark_eV": -7.0, "upper_mark_eV": -1.1}}, "states_at_the_fermi_level_per_eV_per_atom": 0.004, "mean_states_per_eV_per_atom_in_ranges_from_the_fermi_level": {"−1.5 to 0 eV": 0.44, "−0.3 to 0 eV": 0.044, "0 to 0.3 eV": 0.002, "0 to 1.5 eV": 0.055}, "shares_at_the_fermi_level_percent": {"Se 4p": 46, "Cu 3d": 43, "O 2p": 3, "Sr 4d": 1, "the rest": 7}, "states_at_the_fermi_level_per_eV_per_atom_of_its_element": {"Sr 4d": 0.0, "Cu 3d": 0.005, "O 2p": 0.001, "Se 4p": 0.01}}, "ground_state": {"method": "r²SCAN", "program": "our DFT code", "energy_above_hull_meV_per_atom": 92, "magnetic_order": "none"}, "notes_on_the_results": {"notes": ["Within 1.5 eV of the Fermi level the density of states, per eV and atom and averaged over about 0.1 eV, is highest (1.00) at the lower end of that range. Within 1.5 eV of the Fermi level it is lowest (0.001) at +0.10 eV."]}, "run_times": {"this_property": ["Our DFT code, r²SCAN single point with density of states, 2 runs (10 atoms, 500 k-points, 2,916-point k-mesh for the density of states): 30 to 50 s each on 16 vCPUs.", "Of these, the runs added for the analysis of the shells (methods run: r²SCAN) used 8.0 vCPU-minutes.", "Of these, the runs added for the analysis of the Fermi level (methods run: r²SCAN) used 13 vCPU-minutes.", "A calculation may also rest on runs that weren't added for it."]}}